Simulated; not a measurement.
{"formula": "TaRu3Ga2", "space_group": "P4/mmm", "property": "relaxed structure and formation energy", "method": {"name": "r²SCAN", "program": "dft", "known_error": "On alloys and other crystals with few anions or none in our tests, it missed measured formation enthalpies by 0.05 eV per atom and volumes by 1.5% on average. Its competing phases and elements may have used any of our builds. Put on one zero, their energies agreed within 0.13 meV per atom in nine of ten, but about one magnetic run in fifty ended in another state."}, "notes": ["A learned potential took the relaxation's first steps, and DFT finished it. No distortion of lower symmetry was looked for, except any that an order of spins or orbitals brings, so the crystal may be unstable against one.", "The values with spin–orbit coupling rest on a further run, with no atom moved. All the others leave it out.", "The hull is built from a list of measured and predicted phases of these elements, in the same method. Most of those were relaxed by a learned potential and then loosely by DFT, which in a few left the potential's cell as it was.", "In our tests the cohesive energies of 22 transition metals missed by 0.4 eV per atom on average, and a compound carries its elements' errors in proportion.", "The states at the Fermi level are averaged over about 0.1 eV.", "A label such as Ru1 counts that element's sites, in the structure's order.", "The formation energy is relative to bcc Ta, hcp Ru and α-Ga.", "Our list of phases has no other structure of this formula, so none was compared."], "values": {"formation_energy_eV_per_atom": -0.496, "energy_above_hull_meV_per_atom": 66, "cohesive_energy_eV_per_atom": 5.92, "band_gap_eV": 0.0, "states_at_fermi_level_per_eV_per_atom": 0.29, "unenhanced_sommerfeld_coefficient_mJ_per_K2_per_mol_of_atoms": 0.67, "density_g_per_cm3": 12.08, "volume_Å3_per_atom": 14.29, "magnetic_order": "none", "formation_energy_with_spin_orbit_eV_per_atom": -0.498, "band_gap_with_spin_orbit_eV": 0.0, "states_at_fermi_level_with_spin_orbit_per_eV_per_atom": 0.29, "dimensions_of_bonding": 3, "is_polar": false, "nearest_neighbours_Å": {"Ru–Ga": 2.6, "Ta–Ru": 2.67}, "neighbours": {"Ta": "8 Ru at 2.67 Å, 2 Ga at 3.07 Å and 4 Ta at 3.09 Å", "Ru1": "8 Ga at 2.60 Å and 6 Ru (2 at 2.96 and 4 at 3.09 Å)", "Ru2": "4 Ta at 2.67 Å, 4 Ga at 2.67 Å and 6 Ru (1 at 2.96, 1 at 3.06 and 4 at 3.09 Å)", "Ga": "8 Ru (4 at 2.60 and 4 at 2.67 Å), 5 Ga (1 at 2.83 and 4 at 3.09 Å) and 1 Ta at 3.07 Å"}, "lowest_mixture_of_other_formulas": [{"formula": "TaRu4Ga3", "space_group": "I4/mmm", "share_of_atoms": 0.667, "formation_energy_eV_per_atom": -0.514, "structure_is_from": "Alexandria"}, {"formula": "Ru2TaGa", "space_group": "Fm-3m", "share_of_atoms": 0.333, "formation_energy_eV_per_atom": -0.656, "structure_is_from": "the Materials Project"}], "energy_above_that_mixture_meV_per_atom": 66}, "structure": {"cell": {"a": 3.092, "c": 8.967}, "sites": [["Ta", "1a", 0, 0, 0], ["Ru", "1d", 0.5, 0.5, 0.5], ["Ru", "2h", 0.5, 0.5, 0.1704], ["Ga", "2g", 0, 0, 0.3421]], "relaxed_in": "r²SCAN", "before_relaxation": {"source": "a calculated one from the Alexandria database", "space_group": "P4/mmm", "cell": {"a": 3.124, "c": 9.024}, "sites": [["Ta", "1a", 0, 0, 0], ["Ru", "1d", 0.5, 0.5, 0.5], ["Ru", "2h", 0.5, 0.5, 0.17], ["Ga", "2g", 0, 0, 0.3423]]}}, "notes_on_the_results": {"notes": ["No lower state came from starting with parallel or opposed spins."]}, "run_times": {"relaxation_and_ground_state": ["The learned potential PET-MAD, first guess at the structure, which DFT may not use (6 atoms): 9 s on 4 vCPUs (AMD EPYC).", "r²SCAN single point, 12 runs: from 6 s (6 atoms, 128 k-points, spin-polarised) to 21 s (12 atoms, 200 k-points, spin-polarised, light settings) on 4 vCPUs (AMD EPYC), summing to 2.2 min.", "r²SCAN relaxation (6 atoms, 432 k-points, 6 steps): 13 s on 4 vCPUs (AMD EPYC).", "r²SCAN single point with band energies (6 atoms, 486 k-points, bands at 234 k-points): 14 s on 4 vCPUs (AMD EPYC).", "r²SCAN single point with density of states (6 atoms, 200 k-points, 1,600-point k-mesh for the density of states): 11 s on 4 vCPUs (AMD EPYC).", "r²SCAN+SOC single point with density of states (6 atoms, 200 k-points, 1,600-point k-mesh for the density of states): 13 s on 16 vCPUs (AMD EPYC).", "Together these used 16 vCPU-minutes."]}}